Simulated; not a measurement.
{"formula": "Cd2GeSiP4", "space_group": "I-4", "property": "point defect", "of": {"defect": "C on P's site"}, "method": {"name": "DD-RSH-CAM supercell at one k-point, with the atoms held where r²SCAN left them after a search in PBEsol, and corrected for its size", "program": "VASP 6.6.1, with our DFT code for the band gap and the permittivities, and pydefect 0.10.1 for the correction", "known_error": "Four deep acceptors' levels were 0.4 to 1.2 eV deeper than measured."}, "notes": ["Charges from +1 to −1 were calculated, in a supercell of 48 atoms whose images lie 10.5 Å apart. There, at one mean-value k-point, away from Γ, VASP relaxed eight defect structures with PBEsol, and then, with r²SCAN, the best at each charge that the defect held. A relaxation stops, often at its first step in the second functional, once it is predicted to gain under 4 meV more in the first or 8 meV in the second, and that gain is counted. One that runs out of steps may have up to 50 meV left. The size correction (after Kumagai and Oba) uses a static permittivity of 12.5 to 12.8 by axis.", "Only the nearest neighbours are listed, so longer bonds may be left out.", "The remaining notes are on the crystal's structure and ground state.", "The gap in r²SCAN is typically 20 to 30% too narrow, by our tests."], "caution": "Some of these results are doubtful; see the notes after them.", "structure": {"cell": {"a": 5.728, "c": 10.65}, "sites": [["Cd", "2a", 0, 0, 0], ["Cd", "2c", 0, 0.5, 0.25], ["Ge", "2b", 0, 0, 0.5], ["Si", "2d", 0, 0.5, 0.75], ["P", "8g", 0.2101, 0.2561, 0.628]], "relaxed_in": "r²SCAN", "starting_structure": "a calculated one from the Open Quantum Materials Database"}, "values": {"host_band_gap_eV": 2.09, "stable_charges": [0, -1], "transition_levels": [{"charges": "0/-1", "above_valence_band_eV": null, "below_conduction_band_eV": null}]}, "ground_state": {"method": "r²SCAN", "program": "our DFT code", "energy_above_hull_meV_per_atom": 0, "magnetic_order": "none"}, "notes_on_the_results": {"notes": ["VASP then ran DD-RSH-CAM on three of the defect's structures and on the perfect cell, with the atoms held. Those are the states that were stable in r²SCAN or might become so, and the hybrid hasn't tested any other charge. The valence-band top is the perfect cell's highest level, moved by r²SCAN's step from its k-point to the true top, and the gap of 2.1 eV is DD-RSH-CAM's by our DFT code. DD-RSH-CAM's share of exact exchange falls from 100% at short range to 10% at long range, which is the inverse of the crystal's electronic permittivity, and is half way between at 0.4 Å.", "A carrier that is widely spread in r²SCAN isn't shown to be localised in the hybrid. In so small a cell its exchange with itself and the size correction then make its level too deep, so that isn't settled. In our tests such acceptors came out 0.15 to 0.35 eV deeper than measured.", "As the Fermi level rises through the gap, the defect's charge goes from 0 to −1. (0/−1) isn't settled, and came out 0.14 eV above the valence-band top and 1.95 eV below the conduction-band bottom. No positive state was found to be stable in the gap (though the crossing (+1/0) lies only 0.24 eV inside the valence band).", "Counting from the valence-band top, the study from r²SCAN's energies, in HSE06's gap of 2.1 eV, has (0/−1) shallow, about 0.032 eV from the valence-band top by a hydrogen-like model.", "At a charge of −1, it has 1 Si at 1.85 Å, 1 Ge at 1.97 Å and 2 Cd at 2.30 Å, where P had 1 Si at 2.26 Å, 1 Ge at 2.34 Å and 2 Cd at 2.57 Å. At a charge of 0, with one unpaired electron and 30% of the atoms' spin on one C, it has 1 Si at 1.86 Å, 1 Ge at 1.97 Å and 2 Cd at 2.28 to 2.34 Å, where P had 1 Si at 2.26 Å, 1 Ge at 2.34 Å and 2 Cd at 2.57 Å."]}, "run_times": {"this_property": ["Our DFT code, r²SCAN DFPT permittivity and Born charges with their ground state (8 atoms, 5×5×5 k-mesh, further k-points of its own for the field's response): 2.2 min on 4 vCPUs (Intel Xeon Platinum 8488C).", "Our DFT code, RPA@r²SCAN dielectric matrix at one q-point with its ground state (8 atoms, 4 k-points, 729 empty bands, 150 eV screening cutoff): 15 s on 16 vCPUs (AMD EPYC).", "Our DFT code, DD-RSH-CAM single point (8 atoms, 4×4×4 k-mesh): 51 s on 16 vCPUs (AMD EPYC).", "Our DFT code, DD-RSH-CAM's screened stand-in single point with band energies (8 atoms, 4×4×4 k-mesh, bands at 1 k-point): 60 s on 16 vCPUs (AMD EPYC).", "Our DFT code, r²SCAN single point (8 atoms, 4×4×4 k-mesh): 10 s on 4 vCPUs (AMD EPYC).", "Our DFT code, HSE06 single point with band energies (8 atoms, 4×4×4 k-mesh, bands at 1 k-point): 28 s on 16 vCPUs (AMD EPYC).", "Our DFT code, r²SCAN single point with band energies (8 atoms, 5×5×5 k-mesh, bands at 4 k-points): 7 s on 4 vCPUs (AMD EPYC).", "Our DFT code, r²SCAN DFPT Γ-point phonons, permittivity and Born charges with their ground state (8 atoms, 5×5×5 k-mesh, further k-points of its own for the field's response): 30 s on 16 vCPUs (AMD EPYC).", "pydefect, finite-size charge corrections, 11 runs: 2 to 3 s each on 4 vCPUs (Intel Xeon), summing to 24 s.", "Its runs, timed or not, include those on the perfect crystal, and the semilocal search for the defect's structures."]}}